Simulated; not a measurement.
{"material": "amorphous Hf₅₉Al₂₄Ta₁₇ oxide", "nominal_atomic_percent": {"Al": 8.09, "Hf": 19.9, "O": 66.27, "Ta": 5.73}, "how_its_cells_were_made": "The learned potential PET-MAD-S 1.6 cooled 6 melts of about 101 atoms (starting temperature 4000 to 4400 K) at 87 to 97 K/ps, with its pressure corrected to DFT's, to 45% of their starting temperature, and then to 300 K in a few ps. VASP, in r²SCAN+rVV10 without spin, then relaxed each glass's atoms and volume at 0 K. Springs kept the hot anions from pairing. So fast a quench leaves more disorder than a real glass has, and the composition may really crystallise or unmix.", "cell": "Number 6 of 6. One cell's values scatter about the glass's.", "atoms_in_the_cell": {"Al": 8, "Hf": 20, "O": 67, "Ta": 6}, "structure": {"method": "A learned potential's quench, last relaxed in r²SCAN+rVV10 by our DFT code.", "cubic_cell_side_angstrom": 10.627, "positions_angstrom": {"Al": [[7.03, 4.73, 6.07], [6.3, 5.11, 2.08], [7.79, 7.83, 2.8], [3.54, 1.32, 1.62], [9.29, 0.43, 7.39], [0.98, 3.87, 9.77], [1.98, 7.08, 3.18], [10.05, 1.33, 4.66]], "Hf": [[8.54, 9.66, 0.6], [0.67, 8.46, 8.89], [9.52, 5.44, 7.73], [1.63, 0.08, 3.39], [3.76, 2.57, 9.1], [3.81, 1.83, 5.16], [3.84, 8.8, 10.59], [6.76, 2.75, 8.18], [0.77, 3.48, 2.04], [9.11, 5.47, 0.96], [5.11, 7.06, 4.67], [1.65, 4.19, 6.39], [4.51, 5.98, 7.89], [2.7, 5.9, 0.36], [0.11, 8.56, 5.24], [7.02, 7.13, 10.04], [6.31, 10.32, 9.13], [0.74, 0.53, 10.44], [1.63, 0.61, 7.18], [5.65, 10.07, 3.04]], "O": [[8.06, 8.91, 9.11], [6.03, 8.74, 0.02], [2.02, 1.47, 9.01], [4.2, 7.7, 6.68], [10.39, 1.45, 6.42], [2.77, 7.65, 1.44], [6.56, 1.24, 2.5], [10.36, 4.8, 5.83], [7.92, 4.29, 7.6], [7.12, 2.93, 10.17], [5.7, 0.8, 4.82], [7.94, 1.13, 8.18], [8.23, 6.26, 6.17], [10.59, 0.04, 8.52], [4.42, 10.15, 1.4], [8.97, 6.06, 9.59], [6.64, 8.14, 5.59], [10.17, 4.95, 2.85], [6.58, 7.01, 8.11], [7.74, 9.6, 2.48], [4.45, 5.05, 1.46], [5.53, 5.62, 6.15], [3.61, 0.78, 3.36], [2.16, 9.62, 9.72], [2.54, 3.73, 4.66], [2.76, 2.99, 2.14], [9.94, 7.47, 7.43], [5.1, 4.09, 8.44], [6.0, 7.92, 2.99], [7.14, 0.45, 0.15], [1.26, 9.21, 6.85], [0.36, 4.1, 8.18], [9.02, 7.71, 4.17], [1.99, 5.36, 2.34], [9.06, 9.58, 6.41], [0.52, 5.07, 0.38], [8.38, 1.59, 4.47], [5.52, 5.35, 3.64], [1.71, 8.76, 3.77], [4.25, 1.95, 0.2], [4.81, 3.03, 3.84], [6.28, 3.0, 6.07], [6.99, 5.48, 0.51], [3.31, 6.35, 4.1], [0.59, 6.71, 4.44], [3.66, 0.24, 6.64], [7.92, 5.99, 2.79], [10.42, 10.28, 4.24], [8.46, 7.61, 1.04], [0.74, 2.54, 0.23], [7.97, 4.24, 4.66], [1.65, 6.95, 9.52], [5.31, 1.38, 8.45], [4.49, 9.14, 4.6], [6.62, 9.8, 7.2], [2.7, 4.23, 9.75], [4.57, 9.41, 8.67], [0.33, 2.02, 3.32], [10.44, 9.21, 10.62], [1.92, 0.45, 1.44], [2.73, 5.54, 7.13], [9.45, 0.86, 0.88], [1.9, 1.01, 5.15], [2.81, 2.61, 6.98], [4.33, 6.79, 9.86], [9.18, 3.47, 1.1], [6.98, 3.48, 2.37]], "Ta": [[3.7, 4.53, 3.2], [7.87, 8.14, 7.01], [4.86, 9.43, 6.5], [6.79, 2.46, 4.15], [9.35, 5.73, 4.34], [7.77, 2.12, 1.05]]}}, "density": {"method": "The volume that VASP's r²SCAN+rVV10 gave after the learned potential's quench.", "known_error": "It was 4% from the measured density (root mean square) in 45 oxide glasses and dense films.", "g_per_cm3": 8.22}, "thermal_conductivity": {"method": "Calculated by the harmonic theory of Allen and Feldman, in r²SCAN+rVV10 without spin, by our plane-wave PAW DFT code. That relaxed the cell's atoms again at its volume, to 0.003 eV/Å, and found its force constants by perturbation theory, at 500 eV and Γ. They were interpolated to 4×4×4 wavevectors, with the long-ranged forces of the Born charges. A mode's diffusivity sums its couplings to the others by the heat flux, and we gave that sum's delta function a Gaussian's standard deviation of 1.2 meV, which is four spacings of the lower half of the modes. The modes have Bose–Einstein statistics, and the structure is frozen at every temperature. Anharmonicity, the long free paths of sound waves, any electrons' heat and a film's interfaces are left out.", "known_error": "It usually reads low, and it failed its check on films. For about 55 bulk oxide glasses at room temperature, it gave a median 0.8 of the measured value, and 0.65 to 1.1 for eight in ten. About a quarter of those were measured as diffusivities, which we multiplied by our own heat capacities. For 19 oxide and nitride films the median was 0.8 too, but that range was 0.5 to 1.6, and it predicted the changes between one laboratory's films no better than assuming none. In–Zn and In–Ga–Zn oxides read 0.45 to 0.75, and no oxide of Hf or Zr could be checked. Other temperatures are nearly unchecked, and the cold values can be much lower still, as Si₃N₄'s was at 100 K.", "at_300_k_w_per_m_k": 0.866, "along_x_y_and_z_at_300_k_w_per_m_k": [0.823, 0.894, 0.881], "by_temperature_w_per_m_k": {"100 K": 0.389, "150 K": 0.56, "200 K": 0.694, "250 K": 0.793, "300 K": 0.866, "400 K": 0.959, "500 K": 1.01, "600 K": 1.04}}, "dielectric_response": {"method": "Perturbation theory in r²SCAN+rVV10 by our DFT code, on a shifted 2×2×2 mesh, with the ions' part from the harmonic modes at Γ. One soft mode can dominate that part in a cell.", "known_error": "These weren't themselves checked against measurements. In 356 oxide cells both constants were a median 2% above those of a method in VASP, whose static constant erred by about 25% against measured oxides. That one was 1.6 to 1.8 times too high for five of nine films with much La or Zr, and only 0.4 to 0.6 of the four highest measured constants, those of Nb₂O₅, SrTa₂O₆, LaLuO₃ and a bismuth borate.", "electronic_dielectric_constant": 4.2, "static_dielectric_constant": 18.9, "mean_born_charges_e": {"Al": 3.05, "Hf": 4.96, "O": -2.38, "Ta": 5.95}}, "run_times": ["r²SCAN+rVV10 relaxation, perturbation theory with a field and Allen–Feldman sums in our DFT code (101 atoms): 765 s on 16 vCPUs (AMD EPYC)."]}